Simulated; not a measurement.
{"series": "the step X• + H₂ → X–H + H (X is the site's own atom), at the dangling bonds in a stack of Al₂O₃ on Ge(001)", "what_changes": "the site", "about": "These values are gathered from the members' own records, and the series may have further members that aren't given here. A pair of members is compared in the methods that have both. The methods disagree on it if two put it in opposite orders, each by more than any stated margin, and it's otherwise too close to tell if one is within that margin. Signs are counted likewise. A percentage is null where the mean size is within the margin. Agreement between methods doesn't show that they're right.", "quantities": [{"quantity": "the barrier from the start, in eV", "methods_and_checks": ["Plane-wave PAW DFT, with waves that fade out about a cutoff of 510 eV and end at 561, the one k-point (¼, ¼, ¼) and 0.01 eV of Gaussian smearing. A learned potential proposed each route, and r²SCAN and HSE06 each relaxed its ends and its elastic band, unless a member's note says otherwise. The other hybrids are single points on HSE06's path, and the other functionals on r²SCAN's. Each member has its own lowest route, so the partner atoms can differ, as well as what the series changes. A route has a start and an end. Each is this route's own local minimum, with the reactants or the products side by side, and their lowest form can lie well under it. A site alone was relaxed once from the clean stack's structure, with no search for lower forms. Against 10 measured activation energies of H₂'s reaction with dangling bonds and of the H's loss, with zero-point terms, HSE06 was 0.35 eV off on average (16% of their size). That missed our marks, but beat predicting no change between like cases. The others' mean misses were: HISS 0.36 eV (17%), r²SCAN 0.39 eV (18%). At the Si and Ge of a channel, its barriers counted from H₂ in the gas were on average 0.33 eV too low (21%), and its energies to free an H atom 0.48 eV too high (18%). Some of the measured barriers count from H₂ dissolved in the oxide, which could move that first error by 0.1 eV (6%) either way. Those are all in Si, SiGe, SiC or SiO₂, and no other material's, passivant's or step's energy was checked. "], "members": [{"member": "a dangling bond on Ge, backed by three Ge, at H116, 0.6 Å into the Ge from interface 2, the lower (001) face of Ge under Al₂O₃", "note": "In HSE06 and r²SCAN the H that is given off ends bonded to Ge7, and not as a free atom. In HSE06 and r²SCAN the program warned that an end may lie above its minimum, which would make the barrier from it too low.", "HSE06": 1.42, "HISS": 1.37, "LC-ωPBE": 1.27, "r²SCAN": 1.4, "r²SCAN+rVV10": 1.39, "RPBE": 1.59}, {"member": "a dangling bond on Ge, backed by two Ge and one O, at H102, 0.9 Å into the Ge from interface 1, the upper (001) face of Ge under Al₂O₃", "note": "In HSE06 and r²SCAN the H that is given off ends bonded to Ge86, and not as a free atom.", "HSE06": 0.69, "HISS": 0.83, "LC-ωPBE": 1.07, "r²SCAN": 0.64, "r²SCAN+rVV10": 0.65, "RPBE": 0.63}, {"member": "a dangling bond on Ge, backed by two Ge and one O, at H114, 0.3 Å into the Ge from interface 2, the lower (001) face of Ge under Al₂O₃", "note": "In HSE06 and r²SCAN the H that is given off ends bonded to Ge1, and not as a free atom. In HSE06 and r²SCAN the program warned that an end may lie above its minimum, which would make the barrier from it too low. In HSE06 the path passes a well of at least 0.61 eV, so it is more than one step, and only one of its tops was climbed. In HSE06 the path dips at least 0.52 eV under its start on that side of the top, so the barrier from that dip is higher. In r²SCAN the path passes a well of at least 0.55 eV, so it is more than one step, and only one of its tops was climbed. In r²SCAN the path dips at least 0.05 eV under its start on that side of the top, so the barrier from that dip is higher.", "HSE06": 0.94, "HISS": 1.01, "LC-ωPBE": 1.08, "r²SCAN": 0.92, "r²SCAN+rVV10": 0.92, "RPBE": 0.98}], "agreement": {"margin": 0.05, "all methods": {"on_each_member's_sign": {"agree": 3, "disagree": 0}, "on_each_pair's_order": {"agree": 2, "disagree": 0, "too_close_to_tell": 1}}, "HISS against HSE06": {"on_each_member's_sign": {"agree": 3, "disagree": 0}, "on_each_pair's_order": {"agree": 3, "disagree": 0}, "mean_difference": 0.0533, "mean_absolute_difference_as_percent_of_the_mean_size": 8.5, "mean_absolute_difference_in_changes_between_members_as_percent_of_their_mean_size": 26.0}, "LC-ωPBE against HSE06": {"on_each_member's_sign": {"agree": 3, "disagree": 0}, "on_each_pair's_order": {"agree": 2, "disagree": 0, "too_close_to_tell": 1}, "mean_difference": 0.123, "mean_absolute_difference_as_percent_of_the_mean_size": 22.0, "mean_absolute_difference_in_changes_between_members_as_percent_of_their_mean_size": 72.6}, "r²SCAN against HSE06": {"on_each_member's_sign": {"agree": 3, "disagree": 0}, "on_each_pair's_order": {"agree": 3, "disagree": 0}, "mean_difference": -0.03, "mean_absolute_difference_as_percent_of_the_mean_size": 3.0, "mean_absolute_difference_in_changes_between_members_as_percent_of_their_mean_size": 4.1}, "r²SCAN+rVV10 against HSE06": {"on_each_member's_sign": {"agree": 3, "disagree": 0}, "on_each_pair's_order": {"agree": 3, "disagree": 0}, "mean_difference": -0.03, "mean_absolute_difference_as_percent_of_the_mean_size": 3.0, "mean_absolute_difference_in_changes_between_members_as_percent_of_their_mean_size": 2.7}, "RPBE against HSE06": {"on_each_member's_sign": {"agree": 3, "disagree": 0}, "on_each_pair's_order": {"agree": 3, "disagree": 0}, "mean_difference": 0.05, "mean_absolute_difference_as_percent_of_the_mean_size": 8.9, "mean_absolute_difference_in_changes_between_members_as_percent_of_their_mean_size": 31.5}}}, {"quantity": "the top's height over the separated reactants, with the site neutral, any molecule in the gas and any carrier at the band edge of Ge, in eV", "methods_and_checks": ["Plane-wave PAW DFT, with waves that fade out about a cutoff of 510 eV and end at 561, the one k-point (¼, ¼, ¼) and 0.01 eV of Gaussian smearing. A learned potential proposed each route, and r²SCAN and HSE06 each relaxed its ends and its elastic band, unless a member's note says otherwise. The other hybrids are single points on HSE06's path, and the other functionals on r²SCAN's. Each member has its own lowest route, so the partner atoms can differ, as well as what the series changes. A route has a start and an end. Each is this route's own local minimum, with the reactants or the products side by side, and their lowest form can lie well under it. A site alone was relaxed once from the clean stack's structure, with no search for lower forms. Against 10 measured activation energies of H₂'s reaction with dangling bonds and of the H's loss, with zero-point terms, HSE06 was 0.35 eV off on average (16% of their size). That missed our marks, but beat predicting no change between like cases. The others' mean misses were: HISS 0.36 eV (17%), r²SCAN 0.39 eV (18%). At the Si and Ge of a channel, its barriers counted from H₂ in the gas were on average 0.33 eV too low (21%), and its energies to free an H atom 0.48 eV too high (18%). Some of the measured barriers count from H₂ dissolved in the oxide, which could move that first error by 0.1 eV (6%) either way. Those are all in Si, SiGe, SiC or SiO₂, and no other material's, passivant's or step's energy was checked. "], "members": [{"member": "a dangling bond on Ge, backed by three Ge, at H116, 0.6 Å into the Ge from interface 2, the lower (001) face of Ge under Al₂O₃", "note": "In HSE06 and r²SCAN the H that is given off ends bonded to Ge7, and not as a free atom. In HSE06 and r²SCAN the program warned that an end may lie above its minimum, which would make the barrier from it too low.", "HSE06": 1.65, "HISS": 1.54, "LC-ωPBE": 1.43, "r²SCAN": 1.58, "r²SCAN+rVV10": 1.46, "RPBE": 2.12}, {"member": "a dangling bond on Ge, backed by two Ge and one O, at H102, 0.9 Å into the Ge from interface 1, the upper (001) face of Ge under Al₂O₃", "note": "In HSE06 and r²SCAN the H that is given off ends bonded to Ge86, and not as a free atom.", "HSE06": 0.82, "HISS": 0.92, "LC-ωPBE": 1.16, "r²SCAN": 0.67, "r²SCAN+rVV10": 0.57, "RPBE": 0.98}, {"member": "a dangling bond on Ge, backed by two Ge and one O, at H114, 0.3 Å into the Ge from interface 2, the lower (001) face of Ge under Al₂O₃", "note": "In HSE06 and r²SCAN the H that is given off ends bonded to Ge1, and not as a free atom. In HSE06 and r²SCAN the program warned that an end may lie above its minimum, which would make the barrier from it too low. In HSE06 the path passes a well of at least 0.61 eV, so it is more than one step, and only one of its tops was climbed. In HSE06 the path dips at least 0.52 eV under its start on that side of the top, so the barrier from that dip is higher. In r²SCAN the path passes a well of at least 0.55 eV, so it is more than one step, and only one of its tops was climbed. In r²SCAN the path dips at least 0.05 eV under its start on that side of the top, so the barrier from that dip is higher.", "HSE06": 1.31, "HISS": 1.29, "LC-ωPBE": 1.32, "r²SCAN": 1.23, "r²SCAN+rVV10": 1.12, "RPBE": 1.71}], "agreement": {"margin": 0.05, "all methods": {"on_each_member's_sign": {"agree": 3, "disagree": 0}, "on_each_pair's_order": {"agree": 3, "disagree": 0}}, "HISS against HSE06": {"on_each_member's_sign": {"agree": 3, "disagree": 0}, "on_each_pair's_order": {"agree": 3, "disagree": 0}, "mean_difference": -0.01, "mean_absolute_difference_as_percent_of_the_mean_size": 6.1, "mean_absolute_difference_in_changes_between_members_as_percent_of_their_mean_size": 25.3}, "LC-ωPBE against HSE06": {"on_each_member's_sign": {"agree": 3, "disagree": 0}, "on_each_pair's_order": {"agree": 3, "disagree": 0}, "mean_difference": 0.0433, "mean_absolute_difference_as_percent_of_the_mean_size": 15.1, "mean_absolute_difference_in_changes_between_members_as_percent_of_their_mean_size": 67.5}, "r²SCAN against HSE06": {"on_each_member's_sign": {"agree": 3, "disagree": 0}, "on_each_pair's_order": {"agree": 3, "disagree": 0}, "mean_difference": -0.1, "mean_absolute_difference_as_percent_of_the_mean_size": 7.9, "mean_absolute_difference_in_changes_between_members_as_percent_of_their_mean_size": 9.6}, "r²SCAN+rVV10 against HSE06": {"on_each_member's_sign": {"agree": 3, "disagree": 0}, "on_each_pair's_order": {"agree": 3, "disagree": 0}, "mean_difference": -0.21, "mean_absolute_difference_as_percent_of_the_mean_size": 16.7, "mean_absolute_difference_in_changes_between_members_as_percent_of_their_mean_size": 7.2}, "RPBE against HSE06": {"on_each_member's_sign": {"agree": 3, "disagree": 0}, "on_each_pair's_order": {"agree": 3, "disagree": 0}, "mean_difference": 0.343, "mean_absolute_difference_as_percent_of_the_mean_size": 27.2, "mean_absolute_difference_in_changes_between_members_as_percent_of_their_mean_size": 37.3}}}, {"quantity": "the reaction energy between the separated reactants and products, in eV", "methods_and_checks": ["Plane-wave PAW DFT, with waves that fade out about a cutoff of 510 eV and end at 561, the one k-point (¼, ¼, ¼) and 0.01 eV of Gaussian smearing. A learned potential proposed each route, and r²SCAN and HSE06 each relaxed its ends and its elastic band, unless a member's note says otherwise. The other hybrids are single points on HSE06's path, and the other functionals on r²SCAN's. Each member has its own lowest route, so the partner atoms can differ, as well as what the series changes. A route has a start and an end. Each is this route's own local minimum, with the reactants or the products side by side, and their lowest form can lie well under it. A site alone was relaxed once from the clean stack's structure, with no search for lower forms. Against 10 measured activation energies of H₂'s reaction with dangling bonds and of the H's loss, with zero-point terms, HSE06 was 0.35 eV off on average (16% of their size). That missed our marks, but beat predicting no change between like cases. The others' mean misses were: HISS 0.36 eV (17%), r²SCAN 0.39 eV (18%). At the Si and Ge of a channel, its barriers counted from H₂ in the gas were on average 0.33 eV too low (21%), and its energies to free an H atom 0.48 eV too high (18%). Some of the measured barriers count from H₂ dissolved in the oxide, which could move that first error by 0.1 eV (6%) either way. Those are all in Si, SiGe, SiC or SiO₂, and no other material's, passivant's or step's energy was checked. "], "members": [{"member": "a dangling bond on Ge, backed by three Ge, at H116, 0.6 Å into the Ge from interface 2, the lower (001) face of Ge under Al₂O₃", "note": "In HSE06 and r²SCAN the H that is given off ends bonded to Ge7, and not as a free atom. In HSE06 and r²SCAN the program warned that an end may lie above its minimum, which would make the barrier from it too low.", "HSE06": 1.55, "HISS": 1.43, "LC-ωPBE": 1.28, "r²SCAN": 1.66, "r²SCAN+rVV10": 1.63, "RPBE": 1.91}, {"member": "a dangling bond on Ge, backed by two Ge and one O, at H102, 0.9 Å into the Ge from interface 1, the upper (001) face of Ge under Al₂O₃", "note": "In HSE06 and r²SCAN the H that is given off ends bonded to Ge86, and not as a free atom.", "HSE06": 1.43, "HISS": 1.32, "LC-ωPBE": 1.21, "r²SCAN": 1.55, "r²SCAN+rVV10": 1.51, "RPBE": 1.76}, {"member": "a dangling bond on Ge, backed by two Ge and one O, at H114, 0.3 Å into the Ge from interface 2, the lower (001) face of Ge under Al₂O₃", "note": "In HSE06 and r²SCAN the H that is given off ends bonded to Ge1, and not as a free atom. In HSE06 and r²SCAN the program warned that an end may lie above its minimum, which would make the barrier from it too low. In HSE06 the path passes a well of at least 0.61 eV, so it is more than one step, and only one of its tops was climbed. In HSE06 the path dips at least 0.52 eV under its start on that side of the top, so the barrier from that dip is higher. In r²SCAN the path passes a well of at least 0.55 eV, so it is more than one step, and only one of its tops was climbed. In r²SCAN the path dips at least 0.05 eV under its start on that side of the top, so the barrier from that dip is higher.", "HSE06": 1.65, "HISS": 1.49, "LC-ωPBE": 1.35, "r²SCAN": 1.76, "r²SCAN+rVV10": 1.72, "RPBE": 2.06}], "agreement": {"margin": 0.05, "all methods": {"on_each_member's_sign": {"agree": 3, "disagree": 0}, "on_each_pair's_order": {"agree": 3, "disagree": 0}}, "HISS against HSE06": {"on_each_member's_sign": {"agree": 3, "disagree": 0}, "on_each_pair's_order": {"agree": 3, "disagree": 0}, "mean_difference": -0.13, "mean_absolute_difference_as_percent_of_the_mean_size": 8.4, "mean_absolute_difference_in_changes_between_members_as_percent_of_their_mean_size": 22.7}, "LC-ωPBE against HSE06": {"on_each_member's_sign": {"agree": 3, "disagree": 0}, "on_each_pair's_order": {"agree": 3, "disagree": 0}, "mean_difference": -0.263, "mean_absolute_difference_as_percent_of_the_mean_size": 17.1, "mean_absolute_difference_in_changes_between_members_as_percent_of_their_mean_size": 36.4}, "r²SCAN against HSE06": {"on_each_member's_sign": {"agree": 3, "disagree": 0}, "on_each_pair's_order": {"agree": 3, "disagree": 0}, "mean_difference": 0.113, "mean_absolute_difference_as_percent_of_the_mean_size": 7.3, "mean_absolute_difference_in_changes_between_members_as_percent_of_their_mean_size": 4.5}, "r²SCAN+rVV10 against HSE06": {"on_each_member's_sign": {"agree": 3, "disagree": 0}, "on_each_pair's_order": {"agree": 3, "disagree": 0}, "mean_difference": 0.0767, "mean_absolute_difference_as_percent_of_the_mean_size": 5.0, "mean_absolute_difference_in_changes_between_members_as_percent_of_their_mean_size": 4.5}, "RPBE against HSE06": {"on_each_member's_sign": {"agree": 3, "disagree": 0}, "on_each_pair's_order": {"agree": 3, "disagree": 0}, "mean_difference": 0.367, "mean_absolute_difference_as_percent_of_the_mean_size": 23.8, "mean_absolute_difference_in_changes_between_members_as_percent_of_their_mean_size": 36.4}}}]}